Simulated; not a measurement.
{"formula": "PbSn2Se3", "space_group": "P-3m1", "property": "Bader charges", "method": {"name": "r²SCAN+rVV10, with Bader's analysis of the density", "program": "our DFT code", "known_error": "In our tests on over 100 crystals, our DFT code's and VASP's mean charges of an element differed by 0.01 e in the median, and by about 0.3 e at most, in perchlorates, where our DFT code's match a calculation with all the electrons."}, "notes": ["A Bader charge is not an oxidation state: in a salt it's usually smaller, and in an alloy it also counts how the atoms share the space.", "Our own script averages the atoms' charges, and gives any maximum of the density on a bond between two like atoms of a non-metal or metalloid to those atoms.", "Electrons between the atoms, as in an electride, count as an atom's unless the density has a maximum there.", "The values leave out spin–orbit coupling.", "The remaining notes are on the crystal's structure and ground state.", "The ground state's two gaps alone don't show whether spin–orbit coupling has inverted the bands."], "caution": "The crystal's structure or ground state is in some doubt; see the notes after the results.", "structure": {"cell": {"a": 4.268, "c": 10.456}, "sites": [["Pb", "1a", 0, 0, 0], ["Sn", "2d", "1/3", "2/3", 0.3364], ["Se", "1b", 0, 0, 0.5], ["Se", "2d", "1/3", "2/3", 0.8262]], "relaxed_in": "r²SCAN+rVV10", "starting_structure": "a calculated one from the Materials Project"}, "values": {"mean_charges_e": {"Pb": 0.9, "Sn": 0.93, "Se": -0.92}, "mean_basin_volumes_Å3": {"Pb": 25.7, "Sn": 23.6, "Se": 30.7}}, "ground_state": {"method": "r²SCAN+rVV10", "program": "our DFT code", "energy_above_hull_meV_per_atom": 31, "magnetic_order": "none"}, "notes_on_the_results": {"notes": ["The remaining notes are on the crystal's structure and ground state.", "The ground state's bands, in r²SCAN+rVV10, touch or overlap only slightly, and that functional can close a real gap."]}, "run_times": {"this_property": ["Our DFT code, r²SCAN+rVV10 single point with Bader charges (6 atoms, 243 k-points): 7 s on 4 vCPUs (AMD EPYC)."]}}